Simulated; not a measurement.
{"formula": "SrCaTe2", "space_group": "R-3m", "property": "Seebeck coefficient against doping and temperature", "of": {"carriers": "holes"}, "method": {"name": "Boltzmann equation at a constant relaxation time, on r²SCAN's bands with spin–orbit coupling and without rVV10", "program": "The DFT code and BoltzTraP2 26.3.1", "known_error": "In our only tests with gaps over 1 eV in r²SCAN, on three oxides and TiCoSb, whose gaps reach 2.2 eV, it fell short of all 14 measured coefficients, typically by a third."}, "notes": ["BoltzTraP2 interpolated the bands from 206 k-points that symmetry leaves distinct, and misses further points near the edges by about 1 meV.", "Each mass is that of one parabolic band with as many holes and the same conductivity or Seebeck coefficient.", "The values without an axis are for grains of all orientations side by side.", "While one sign of carrier conducts, the coefficient depends on how the relaxation time changes with energy, and not on its length. The second set of values has scattering in proportion to the density of states, which in doped crystals missed measurements by more, nearly always falling short, and sometimes had the wrong sign.", "The highest power factor is sought among the dopings of 10¹⁷ to 10²¹ per cm³ that give the coefficient the carriers' own sign, and leave the Fermi level within 0.5 eV of the gap.", "Doping only moves the Fermi level in the static crystal's bands, which is crude at 10²¹ per cm³. Phonon drag and polarons are left out, and whether the crystal can be so doped or so heated isn't calculated.", "The remaining notes are on the crystal's structure and ground state.", "The gap in r²SCAN+rVV10 is typically 20 to 30% too narrow, by our tests.", "With spin–orbit coupling a gap in r²SCAN+rVV10 is usually too narrow, so it needn't be nearer the real one than the gap without."], "caution": "Some of these results are doubtful; see the notes after them.", "values": {"net_doping_per_cm3": [1e+18, 1e+19, 1e+20, 1e+21], "seebeck_coefficient_microvolt_per_K": {"300 K": [455, 262, 99, 27], "600 K": [549, 352, 169, 53], "900 K": [606, 408, 219, 77]}, "seebeck_coefficient_with_scattering_by_density_of_states_microvolt_per_K": {"300 K": [388, 203, 62, 5], "600 K": [488, 293, 117, 12], "900 K": [542, 345, 159, 23]}, "seebeck_coefficient_by_axis_microvolt_per_K": {"a": {"300 K": [457, 263, 99, 26], "600 K": [549, 353, 169, 53], "900 K": [606, 408, 219, 79]}, "c": {"300 K": [450, 258, 99, 28], "600 K": [548, 351, 169, 52], "900 K": [605, 407, 218, 73]}}, "conductivity_over_relaxation_time_1e18_per_ohm_m_s": {"300 K": [0.054, 0.53, 5.1, 36], "600 K": [0.05, 0.5, 4.7, 35], "900 K": [0.046, 0.46, 4.4, 34]}, "conductivity_over_relaxation_time_by_axis_1e18_per_ohm_m_s": {"a": {"300 K": [0.053, 0.53, 5.0, 36], "600 K": [0.05, 0.49, 4.7, 35], "900 K": [0.046, 0.46, 4.4, 34]}, "c": {"300 K": [0.055, 0.54, 5.1, 36], "600 K": [0.05, 0.5, 4.8, 35], "900 K": [0.046, 0.46, 4.4, 33]}}, "undoped_seebeck_coefficient_microvolt_per_K": {"900 K": -267}, "undoped_seebeck_coefficient_with_scattering_by_density_of_states_microvolt_per_K": {"900 K": -126}, "undoped_seebeck_coefficient_by_axis_microvolt_per_K": {"a": {"900 K": -266}, "c": {"900 K": -267}}, "undoped_conductivity_over_relaxation_time_1e18_per_ohm_m_s": {"900 K": 0.00017}, "undoped_conductivity_over_relaxation_time_by_axis_1e18_per_ohm_m_s": {"a": {"900 K": 0.00017}, "c": {"900 K": 0.00017}}, "undoped_carriers_of_each_sign_per_cm3": {"900 K": 1500000000000000.0}, "fermi_level_below_the_valence_band_top_eV": {"300 K": [-0.07, 0.0, 0.1, 0.39], "600 K": [-0.2, -0.07, 0.08, 0.38], "900 K": [-0.35, -0.17, 0.03, 0.37]}, "conductivity_mass_in_electron_masses": {"300 K": [0.52, 0.53, 0.56, 0.78], "600 K": [0.56, 0.57, 0.59, 0.8], "900 K": [0.61, 0.62, 0.64, 0.84]}, "seebeck_mass_in_electron_masses": {"300 K": [0.74, 0.75, 0.77, 0.89], "600 K": [0.77, 0.77, 0.78, 0.89], "900 K": [0.8, 0.8, 0.81, 0.89]}, "highest_power_factor_over_relaxation_time_1e10_W_per_m_K2_s": {"300 K": 5.2, "600 K": 14, "900 K": 24}, "doping_at_that_power_factor_per_cm3": {"300 K": 5e+19, "600 K": 2e+20, "900 K": 3e+20}, "seebeck_coefficient_at_that_power_factor_microvolt_per_K": {"300 K": 136, "600 K": 138, "900 K": 142}, "gap_of_these_bands_eV": 1.74}, "structure": {"cell": {"a": 4.599, "c": 22.555}, "sites": [["Sr", "3a", 0, 0, 0], ["Ca", "3b", 0, 0, 0.5], ["Te", "6c", 0, 0, 0.2458]], "relaxed_in": "r²SCAN+rVV10", "starting_structure": "a calculated one from the Alexandria database"}, "ground_state": {"method": "r²SCAN+rVV10", "program": "dft", "energy_above_hull_meV_per_atom": 6, "magnetic_order": "none"}, "notes_on_the_results": {"notes": ["The bands have a gap of 1.74 eV, against a gap of 2.00 eV without spin–orbit coupling.", "Within 0.3 eV of their top, the valence bands have maxima at Γ (one valley, shared by 2 bands).", "The undoped values hang on the gap, and the coefficient above all on the assumption that electrons and holes have the same relaxation time. At 900 K they hold only for a perfect crystal, since a real one's defects can outnumber so few carriers. At 900 K the coefficient can be tens of μV/K off, since the sums count no state over 18 kT from the Fermi level. At 300 and 600 K the gap is too wide for the sums to give them."]}, "run_times": {"this_property": ["r²SCAN single point, 2 runs (4 atoms): 5 s (64 k-points) and 8 s (256 k-points) on 4 vCPUs (AMD EPYC).", "r²SCAN single point with band energies, 2 runs (4 atoms, 64 k-points): 4 s (bands at 10 k-points) and 7 s (bands at 48 k-points) on 4 vCPUs (AMD EPYC).", "r²SCAN+SOC single point with band energies (4 atoms, 64 k-points, bands at 35 k-points): 14 s on 4 vCPUs (AMD EPYC).", "r²SCAN+SOC single point with band energies, 2 runs (4 atoms, 64 k-points): 9 s (bands at 102 k-points) and 11 s (bands at 109 k-points) on 16 vCPUs (AMD EPYC).", "BoltzTraP2, band interpolation and Boltzmann transport (4 atoms, 5 bands, 206 irreducible k-points): 4 s on 4 vCPUs (Intel Xeon).", "BoltzTraP2, band interpolation and search for valleys (4 atoms, 5 bands, 206 irreducible k-points): 3 s on 4 vCPUs (Intel Xeon).", "Together these used 8.3 vCPU-minutes."]}}